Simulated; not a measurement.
{"formula": "MgTiW(PO4)3", "space_group": "Cc", "property": "phonon spectrum", "method": {"name": "harmonic phonons by finite displacements in r²SCAN+U", "program": "The DFT code for the forces and phonopy 4.13 for the interpolation, with our own scripts for the force constants and sums", "known_error": "In our tests of r²SCAN on magnetic insulators, mostly with a U, the highest optical frequency at Γ, without any longitudinal shift, was typically 1% from the measured one and at worst 35% (17 crystals), and the entropy, which lacks the spins' part, up to 22% too low (4)."}, "notes": ["The force constants are from frozen waves at 6 distinct wavevectors, on a superlattice that is at least 17 Å across.", "The LO–TO splitting is from Born charges and ε∞ found by perturbation theory with PBEsol+U, on the crystal as relaxed in PBEsol+U, with a U of 4 eV on Ti and 6.2 eV on W, so the longitudinal modes and the highest frequency are less sure than the rest.", "The optical frequencies at Γ are without the shift of the longitudinal modes.", "The sums over the modes are given whether or not the crystal survives to each temperature, and leave out anharmonicity, thermal expansion and the spins' part.", "The forces are those of its calculated ferrimagnetic order at 0 K.", "An instability between the calculated wavevectors could be missed, as could a weak one to a uniform strain.", "The Debye temperature is that of a Debye spectrum with the same mean frequency, and can lie far from the usual one, which rests on the sound waves.", "The dispersion's lines are in the reciprocal axes of the conventional cell, and run from Γ up to the wave that doubles the primitive cell. A point with * is interpolated, which is least sure for the lowest branches, and can make a real mode imaginary. At ζ = 0 the longitudinal modes have their shift for that direction. Only the lowest and the highest modes are listed, and … stands for the rest.", "Wavevectors q are in the reciprocal axes of the conventional cell.", "The values leave out spin–orbit coupling.", "The remaining notes are on the crystal's structure and ground state.", "The gap in r²SCAN+U may be too narrow, but a U on Mo or W can also open a gap in a crystal that is really a metal.", "The magnetic orders were compared without spin–orbit coupling, which is strong on W, and can change which is lowest.", "r²SCAN+U can choose the wrong magnetic order, or give one to a crystal that really has none.", "A U can give moments to a compound with one d electron that really has none, as it does the metal SrVO₃, and VO₂, whose ions really pair.", "With a U, an order of the d orbitals can distort a crystal far more than it really does."], "caution": "Some of these results are doubtful; see the notes after them.", "structure": {"cell": {"a": 14.649, "b": 8.663, "c": 8.592, "beta": 124.04}, "sites": [["Mg", "4a", 0, 0.2499, 0], ["Ti", "4a", 0.1433, 0.2502, 0.8672], ["W", "4a", 0.3556, 0.248, 0.6494], ["P", "4a", 0.0991, 0.3971, 0.4637], ["P", "4a", 0.2466, 0.0476, 0.258], ["P", "4a", 0.3957, 0.3977, 0.0578], ["O", "4a", 0.0126, 0.3264, 0.2654], ["O", "4a", 0.0805, 0.4277, 0.9484], ["O", "4a", 0.0867, 0.3374, 0.6152], ["O", "4a", 0.1564, 0.1508, 0.102], ["O", "4a", 0.1942, 0.0504, 0.8323], ["O", "4a", 0.2089, 0.3483, 0.4952], ["O", "4a", 0.2837, 0.3602, 0.018], ["O", "4a", 0.3036, 0.0518, 0.6877], ["O", "4a", 0.3415, 0.151, 0.4122], ["O", "4a", 0.4067, 0.3463, 0.9003], ["O", "4a", 0.4164, 0.4233, 0.5712], ["O", "4a", 0.4821, 0.3271, 0.2505]], "relaxed_in": "r²SCAN+U (U = 1.4 eV on Ti and 3 eV on W)", "starting_structure": "a calculated one from the Alexandria database"}, "values": {"has_imaginary_modes": false, "highest_frequency_cm-1": 1271, "optical_frequencies_at_gamma_cm-1": [75, 80, 94, 99, 110, 120, 122, 132, 137, 141, 146, 149, 156, 164, 165, 173, 179, 187, 192, 193, 196, 202, 202, 202, 222, 224, 229, 233, 235, 240, 243, 251, 260, 262, 265, 268, 277, 285, 289, 300, 317, 323, 330, 332, 335, 335, 355, 356, 363, 365, 392, 397, 400, 428, 435, 443, 446, 454, 455, 462, 464, 481, 482, 530, 536, 544, 546, 548, 552, 556, 562, 566, 568, 570, 570, 645, 653, 658, 673, 675, 697, 859, 894, 927, 929, 959, 993, 1000, 1004, 1008, 1010, 1014, 1017, 1043, 1057, 1063, 1071, 1078, 1086, 1093, 1111, 1116, 1179, 1197, 1227], "highest_longitudinal_frequency_at_gamma_cm-1": 1271, "frequencies_at_zone_boundary_cm-1": {"q = (1/2, 1/2, 0)": [58, 60, 74, 81, 86, 88, 94, 99, 109, 116, 136, 138, 150, 153, 157, 159, 165, 169, 174, 179, 189, 193, 194, 196, 198, 203, 207, 212, 222, 224, 226, 233, 242, 247, 248, 254, 259, 265, 266, 282, 296, 298, 313, 315, 327, 328, 336, 341, 345, 351, 357, 358, 367, 376, 409, 414, 431, 437, 442, 444, 458, 461, 465, 468, 477, 482, 536, 536, 548, 550, 552, 554, 556, 558, 564, 566, 573, 573, 655, 657, 665, 668, 680, 684, 879, 889, 926, 948, 973, 991, 998, 1005, 1014, 1015, 1020, 1025, 1048, 1055, 1061, 1070, 1084, 1094, 1100, 1111, 1174, 1182, 1219, 1225], "q = (0, 0, 1/2)": [60, 60, 74, 74, 89, 89, 97, 97, 115, 115, 139, 139, 148, 148, 158, 158, 166, 166, 177, 177, 185, 185, 192, 192, 198, 198, 203, 203, 224, 224, 239, 239, 243, 243, 255, 255, 258, 258, 277, 277, 302, 302, 315, 315, 324, 324, 340, 340, 348, 348, 358, 358, 371, 371, 412, 412, 434, 434, 442, 442, 456, 456, 473, 473, 477, 477, 535, 535, 551, 551, 554, 554, 557, 557, 565, 565, 572, 572, 658, 658, 664, 664, 682, 682, 884, 884, 933, 933, 978, 978, 1006, 1006, 1012, 1012, 1024, 1024, 1047, 1047, 1071, 1071, 1084, 1084, 1103, 1103, 1179, 1179, 1227, 1227], "q = (1, 0, 0)": [64, 69, 79, 80, 85, 95, 96, 100, 108, 114, 121, 123, 139, 156, 158, 159, 167, 169, 170, 174, 178, 182, 185, 194, 197, 208, 213, 217, 224, 226, 236, 242, 246, 250, 255, 261, 262, 275, 278, 284, 290, 301, 313, 313, 320, 326, 336, 338, 347, 353, 359, 368, 370, 378, 408, 414, 417, 434, 434, 446, 447, 458, 469, 475, 477, 480, 534, 541, 544, 545, 549, 557, 557, 563, 564, 566, 574, 576, 655, 663, 663, 672, 675, 684, 893, 897, 928, 949, 959, 972, 1006, 1008, 1010, 1019, 1020, 1025, 1047, 1053, 1061, 1077, 1080, 1087, 1106, 1109, 1146, 1185, 1232, 1234], "q = (1/2, 1/2, 1/2)": [66, 69, 74, 80, 87, 92, 97, 98, 105, 111, 116, 130, 143, 151, 159, 162, 164, 170, 173, 178, 181, 186, 192, 194, 201, 207, 210, 214, 218, 225, 230, 234, 243, 250, 253, 256, 263, 274, 276, 284, 290, 309, 310, 316, 320, 328, 336, 339, 346, 355, 360, 364, 366, 374, 407, 416, 424, 427, 436, 446, 455, 458, 470, 471, 476, 480, 532, 541, 542, 549, 550, 556, 558, 562, 565, 566, 571, 578, 656, 662, 666, 673, 675, 682, 870, 903, 929, 938, 972, 989, 995, 1006, 1012, 1015, 1021, 1025, 1049, 1054, 1064, 1071, 1076, 1083, 1108, 1111, 1144, 1188, 1222, 1247], "q = (1, 0, 1/2)": [73, 73, 79, 79, 99, 99, 103, 103, 113, 113, 141, 141, 146, 146, 155, 155, 160, 160, 170, 170, 178, 178, 189, 189, 206, 206, 210, 210, 217, 217, 238, 238, 254, 254, 258, 258, 264, 264, 277, 277, 289, 289, 313, 313, 324, 324, 330, 330, 341, 341, 348, 348, 407, 407, 418, 418, 426, 426, 437, 437, 455, 455, 463, 463, 482, 482, 543, 543, 546, 546, 550, 550, 563, 563, 569, 569, 572, 572, 660, 660, 664, 664, 688, 688, 879, 879, 929, 929, 993, 993, 1001, 1001, 1003, 1003, 1020, 1020, 1048, 1048, 1066, 1066, 1081, 1081, 1103, 1103, 1157, 1157, 1251, 1251]}, "dispersion_cm-1": {"(ζ, 0, 0)": {"ζ = 0": [0, 0, 0, 75, 80, 94, 99, 110, 119, 122, 133, 137, 141, 146, 149, 156, 165, "…", 1116, 1140, 1179, 1227, 1233], "ζ = 1/2*": [47, 51, 77, 80, 89, 93, 97, 103, 112, 112, 128, 133, 140, 145, 145, 160, "…", 1114, 1143, 1183, 1230, 1233], "ζ = 1": [64, 69, 79, 80, 85, 95, 96, 100, 108, 114, 121, 123, 139, 156, 158, "…", 1109, 1146, 1185, 1232, 1234]}, "(0, ζ, 0)": {"ζ = 0": [0, 0, 0, 75, 80, 94, 99, 110, 120, 124, 132, 137, 141, 146, 149, 156, 164, "…", 1111, 1178, 1189, 1197, 1227], "ζ = 1/2*": [51, 55, 67, 78, 88, 90, 94, 99, 114, 118, 130, 137, 140, 152, 156, "…", 1109, 1173, 1184, 1217, 1225], "ζ = 1": [64, 69, 79, 80, 85, 95, 96, 100, 108, 114, 121, 123, 139, 156, 158, "…", 1109, 1146, 1185, 1232, 1234]}, "(0, 0, ζ)": {"ζ = 0": [0, 0, 0, 75, 80, 94, 99, 110, 119, 122, 133, 137, 141, 147, 150, 156, 165, "…", 1116, 1151, 1179, 1227, 1232], "ζ = 1/4*": [38, 42, 71, 78, 83, 93, 98, 100, 113, 122, 127, 136, 144, 147, 153, "…", 1112, 1162, 1183, 1226, 1230], "ζ = 1/2": [60, 60, 74, 74, 89, 89, 97, 97, 115, 115, 139, 139, 148, 148, 158, 158, 166, 166, 177, 177, 185, 185, 192, 192, 198, 198, 203, 203, 224, 224, "…", 1071, 1071, 1084, 1084, 1103, 1103, 1179, 1179, 1227, 1227]}}, "density_of_states": {"bin_width_cm-1": 100, "percent_of_modes": [7, 16, 16, 11, 11, 11, 6, 0, 2, 4, 11, 4, 2]}, "mean_frequency_cm-1": 490, "mean_frequency_by_element_cm-1": {"Mg": 241, "Ti": 299, "W": 177, "P": 652, "O": 512}, "debye_temperature_of_the_mean_frequency_K": 939, "widest_gap_cm-1": 162, "branch_groups": [{"branches": 66, "range_cm-1": [0, 483], "kinetic_energy_percent": {"O": 66}}, {"branches": 12, "range_cm-1": [530, 578], "kinetic_energy_percent": {"O": 62, "P": 34}}, {"branches": 6, "range_cm-1": [645, 697], "kinetic_energy_percent": {"O": 69, "P": 27}}, {"branches": 2, "range_cm-1": [859, 903], "kinetic_energy_percent": {"O": 64, "P": 35}}, {"branches": 20, "range_cm-1": [926, 1189], "kinetic_energy_percent": {"O": 72, "P": 27}}, {"branches": 2, "range_cm-1": [1197, 1271], "kinetic_energy_percent": {"O": 65, "P": 35}}], "zero_point_energy_meV_per_atom": 91.0, "vibrational_free_energy_meV_per_atom": {"50 K": 91, "100 K": 90, "200 K": 82, "298 K": 69, "600 K": -5, "1000 K": -153}, "vibrational_entropy_J_per_K_mol_atoms": {"50 K": 1.0, "100 K": 3.9, "200 K": 10.4, "298 K": 16.2, "600 K": 29.6, "1000 K": 41.2}, "isochoric_heat_capacity_J_per_K_mol_atoms": {"50 K": 2.3, "100 K": 6.5, "200 K": 12.6, "298 K": 16.3, "600 K": 21.6, "1000 K": 23.5}, "isochoric_specific_heat_at_298_K_J_per_g_K": 0.542, "mean_on_site_force_constant_N_per_m": {"Mg": 98, "Ti": 315, "W": 525, "P": 1003, "O": 353}, "rms_displacement_along_one_axis_at_298_K_Å": {"Mg": 0.097, "Ti": 0.072, "W": 0.063, "P": 0.069, "O": 0.099}, "rms_displacement_along_one_axis_at_0_K_Å": {"Mg": 0.059, "Ti": 0.04, "W": 0.028, "P": 0.039, "O": 0.059}, "rms_displacement_by_axis_at_298_K_Å": {"Mg": {"a": 0.078, "b": 0.106, "c": 0.091}, "Ti": {"a": 0.067, "b": 0.075, "c": 0.07}, "W": {"a": 0.059, "b": 0.066, "c": 0.061}, "P": {"a": 0.073, "b": 0.066, "c": 0.071}, "O": {"a": 0.099, "b": 0.099, "c": 0.1}}}, "ground_state": {"method": "r²SCAN+U", "program": "dft", "energy_above_hull_meV_per_atom": 35, "magnetic_order": "ferrimagnetic", "kind_of_order_is_decided_in_this_method": false}, "notes_on_the_results": {"notes": ["Those differ slightly, which adds to the error of any difference between the runs, and can by itself fail a check.", "The zone's boundary is listed only where a wave doubles the cell. The softest mode there has 48% of its kinetic energy on O, 31% on W and 11% on P. O moves furthest.", "Its d or f orbitals are ordered, and how its modes split depends on which of their states the search found.", "The remaining notes are on the crystal's structure and ground state.", "The crystal's relaxation began in space group R3c with 36 atoms in the primitive cell, and didn't keep that symmetry.", "The lowest calculated mixture of competing phases rests on the fitted energy of W, with which that metal's compounds are usually off by 0.1 eV for each of its atoms, and seldom by over 0.3. Alloys and other metal-rich compounds of W are left out in r²SCAN+U, and one of them might lower the mixture.", "The magnetic order is undecided, since the lowest states are too close to rank with confidence.", "The gap depends on the order: in r²SCAN+U and on the same k-points, another state, with opposed spins and no net moment, has a gap that is 0.07 eV wider."]}, "run_times": {"this_property": ["r²SCAN+U single point, 489 runs (spin-polarised): from 37 s (36 atoms, 4×4×4 k-mesh) to 8.8 min (72 atoms, 32 k-points) on 16 vCPUs, summing to 20 h.", "PBEsol+U single point (36 atoms, 24 k-points, spin-polarised): 4.2 min on 4 vCPUs (Intel Xeon).", "PBEsol+U search for the lowest filling of the orbitals (36 atoms, 6 k-points, spin-polarised, light settings): 3.5 min on 4 vCPUs (Intel Xeon).", "PBEsol+U single point (36 atoms, 24 k-points, spin-polarised): 48 s on 4 vCPUs (Intel Xeon).", "PBEsol+U relaxation, 2 runs (36 atoms, spin-polarised): 24 s (96 k-points, 2 steps) and 25 s (24 k-points, 9 steps) on 16 vCPUs (AMD EPYC).", "PBEsol+U single point with band energies, 2 runs (36 atoms, 96 k-points, spin-polarised): 41 s (bands at 74 k-points) and 78 s (bands at 37 k-points) on 16 vCPUs.", "PBEsol+U DFPT permittivity and Born charges with their ground state (36 atoms, 36 k-points, 4×4×4 k-mesh for the field's response in a reduced basis, spin-polarised): 9.6 min on 16 vCPUs (Intel Xeon).", "phonopy, phonon spectrum and thermal properties from given force constants (36 atoms): 11 s on 4 vCPUs (AMD EPYC).", "phonopy, phonon density of states from given force constants (36 atoms): 4 s on 4 vCPUs (AMD EPYC).", "phonopy, phonon dispersion from given force constants (36 atoms): 1 s on 4 vCPUs (AMD EPYC).", "Together these used 327 vCPU-hours."]}}